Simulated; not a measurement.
{"formula": "BaZnV2O7", "space_group": "P2_1/c", "property": "dielectric response", "method": {"name": "r²SCAN perturbation theory, at 0 K", "program": "dft", "known_error": "In our tests against measurements, in r²SCAN, electronic permittivities under 5, in transition metals' compounds, were typically 10% off (4 crystals), and static ones under 20 were 4% off (85, mostly measured at room temperature)."}, "notes": ["The indices and the reflectance, at normal incidence, hold well below the gap and above the vibrations, and the polarisability is by Clausius and Mossotti's relation. A single permittivity is a mean over directions, and the single index and the reflectance follow from the mean electronic permittivity. The principal indices are listed lowest first, and the birefringence is their spread.", "Tensors have x along a and y in the plane of a and b, and a Born tensor is that of the atom at its site's listed position, with a row for each direction of the field. An element's sites are numbered in the structure's order.", "The listed frequencies are harmonic, at Γ and transverse, with each degenerate set given once. Stability away from Γ wasn't calculated.", "The remaining notes are on the crystal's structure and ground state.", "In our tests on thirteen oxides of pentavalent V, the gap in r²SCAN was from 13% narrower than the measured one to 30% wider, and more often wider."], "caution": "The crystal's structure or ground state is in some doubt; see the notes after the results.", "structure": {"cell": {"a": 5.561, "b": 15.182, "c": 8.762, "beta": 122.33}, "sites": [["Ba", "4e", 0.069, 0.2161, 0.353], ["Zn", "4e", 0.0728, 0.5494, 0.867], ["V", "4e", 0.4161, 0.0631, 0.2134], ["V", "4e", 0.4165, 0.6323, 0.6668], ["O", "4e", 0.2185, 0.1421, 0.7099], ["O", "4e", 0.2222, 0.5534, 0.1311], ["O", "4e", 0.2397, 0.053, 0.3216], ["O", "4e", 0.2694, 0.7156, 0.5234], ["O", "4e", 0.2976, 0.6369, 0.808], ["O", "4e", 0.312, 0.5268, 0.5581], ["O", "4e", 0.3495, 0.1616, 0.1201]], "relaxed_in": "r²SCAN", "starting_structure": "a calculated one from the Materials Project"}, "values": {"static_permittivity": 11.6, "electronic_permittivity": 3.73, "ionic_permittivity": 7.85, "refractive_index": 1.93, "principal_refractive_indices": [1.849, 1.951, 1.991], "birefringence": 0.142, "reflectance_below_the_gap": 0.101, "electronic_polarisability_Å3_per_formula_unit": 17.8, "static_permittivity_tensor": [[14.0, 0, 0.82], [0, 11.7, 0], [0.82, 0, 8.97]], "electronic_permittivity_tensor": [[3.96, 0, 0.06], [0, 3.8, 0], [0.06, 0, 3.43]], "born_charges_e": [{"site": "Ba", "mean": 3.0, "tensor": [[2.72, -0.24, -0.05], [-0.19, 3.46, 0.64], [0.02, 0.24, 2.81]]}, {"site": "Zn", "mean": 2.5, "tensor": [[3.13, -0.16, 0.16], [-0.03, 1.99, -0.08], [-0.15, -0.09, 2.37]]}, {"site": "V1", "mean": 3.53, "tensor": [[3.73, -0.03, 0.1], [0, 3.83, 0.38], [0.38, -0.45, 3.05]]}, {"site": "V2", "mean": 3.52, "tensor": [[3.82, 0.09, 0.17], [-0.01, 3.85, 0.28], [0.12, -0.72, 2.88]]}, {"site": "O1", "mean": -1.95, "tensor": [[-3.05, -0.03, -1.13], [0.06, -1.29, 0.19], [-0.75, 0.01, -1.52]]}, {"site": "O2", "mean": -1.97, "tensor": [[-2.53, -0.26, -1.24], [-0.08, -1.04, 0.03], [-0.96, -0.1, -2.35]]}, {"site": "O3", "mean": -1.72, "tensor": [[-2.82, -0.15, 0.98], [-0.08, -1.22, -0.05], [0.62, -0.02, -1.11]]}, {"site": "O4", "mean": -1.75, "tensor": [[-1.02, 0.24, -0.11], [0.3, -2.1, 0.98], [-0.15, 1.13, -2.12]]}, {"site": "O5", "mean": -1.72, "tensor": [[-2.54, -0.05, 1.05], [0.01, -1.23, -0.09], [0.76, 0.01, -1.39]]}, {"site": "O6", "mean": -1.73, "tensor": [[-0.62, -0.24, 0.02], [-0.19, -3.45, 0.25], [0.05, 0.41, -1.11]]}, {"site": "O7", "mean": -1.7, "tensor": [[-0.81, -0.03, 0.06], [-0.02, -2.79, 0.94], [0.05, 1.27, -1.48]]}], "infrared_active_frequencies_cm-1": [30, 55, 62, 69, 79, 83, 87, 96, 100, 109, 110, 124, 128, 128, 140, 143, 149, 161, 162, 176, 182, 190, 192, 217, 228, 235, 244, 252, 252, 269, 274, 284, 285, 315, 317, 339, 345, 378, 379, 382, 384, 407, 416, 435, 436, 456, 458, 643, 647, 707, 744, 763, 772, 796, 799, 869, 873, 877, 888, 926, 927, 942, 976], "permittivity_that_each_adds": [0.57, 0.1, 0.0, 1.32, 0.35, 0.03, 0.33, 0.09, 0.16, 0.55, 0.1, 0.06, 0.06, 0.25, 0.51, 0.34, 0.12, 0.72, 0.03, 0.25, 0.03, 0.15, 0.01, 0.05, 0.0, 0.12, 0.02, 0.0, 0.12, 0.01, 0.06, 0.0, 0.02, 0.0, 0.0, 0.02, 0.02, 0.01, 0.03, 0.02, 0.01, 0.01, 0.05, 0.03, 0.03, 0.05, 0.0, 0.01, 0.02, 0.21, 0.12, 0.02, 0.24, 0.0, 0.12, 0.02, 0.11, 0.05, 0.01, 0.02, 0.07, 0.04, 0.0], "other_optical_frequencies_cm-1": [36, 37, 39, 57, 67, 83, 86, 96, 97, 99, 105, 109, 117, 125, 132, 133, 143, 146, 149, 153, 157, 166, 186, 187, 192, 197, 228, 235, 240, 244, 247, 253, 275, 275, 290, 292, 342, 345, 357, 358, 368, 372, 381, 398, 414, 417, 419, 429, 449, 452, 662, 663, 689, 699, 766, 767, 815, 818, 854, 867, 896, 908, 911, 912, 964, 983], "highest_polar_longitudinal_frequency_cm-1": 990}, "ground_state": {"method": "r²SCAN", "program": "dft", "energy_above_hull_meV_per_atom": 0, "magnetic_order": "none"}, "notes_on_the_results": {"notes": ["Of the 7.85 that the ions add to the mean permittivity, 1.32 comes from the vibration at 69 cm⁻¹ (kinetic energy 59% Ba, 24% O and 11% V) and 0.72 from that at 161 cm⁻¹ (50% O, 23% Zn and 22% V). The lowest vibration that adds 0.1 or more is at 30 cm⁻¹ (48% Ba, 20% O, 19% Zn and 13% V), and adds 0.57. The polar vibrations' mean frequency, weighted by what each adds and taken over inverse squares, is 80 cm⁻¹.", "The lowest optical vibration's kinetic energy is 48% Ba, 20% O, 19% Zn and 13% V, and the highest one's 71% O and 29% V.", "The structure's symmetry forbids piezoelectricity.", "The remaining notes are on the crystal's structure and ground state.", "Learned potentials relaxed some other structures of this formula and put them higher, and DFT didn't calculate them, so one may still be lower."]}, "run_times": {"this_property": ["r²SCAN DFPT Γ-point phonons, permittivity and Born charges with their ground state (44 atoms, 18 k-points, further k-points of its own for the field's response): 3.5 min on 16 vCPUs (AMD EPYC)."]}}